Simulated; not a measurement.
{"step": "Ti(NH)Cl2* → TiCl2* + NH*", "face": "TiN(100)", "about": "Part of a network of reactions for the thermal atomic layer deposition of TiN on itself. The slab was cut from the crystal at rev-vdW-DF2's lattice (a = 4.230 Å), and is 6.4 Å thick, with its lowest 50% of atoms held and N and Ti outermost. In rev-vdW-DF2 it had the lowest surface energy of 6 endings with the film's own formula, of 6 low-index faces that aren't polar, each in its smallest cell. In rev-vdW-DF2's tests of this slab with Cl, CO and an adatom, a finer k-mesh than the energies' moved an energy of adsorption by up to 0.03 eV (1.4%), a wider cell (where the site was the same) by 0.010 eV (0.5%), and more held layers by 0.12 eV (6.2%), where the percentages are of those energies' mean size. Its low work function can bring the program's warning of density in the vacuum, but 7.5 Å more vacuum moved the energies of NH₃, NH₂ and Br by under 0.001 eV (0.1% of their binding). Vibrations are taken on a rigid slab, so by the reduced mass the stretch of a bond to one of its N, other than H's, can be a quarter or more too low.", "method": "Plane-wave PAW DFT in our DFT code. rev-vdW-DF2 made the structures and vibrations, from starts that learned potentials proposed, and r²SCAN+rVV10, optB88-vdW and RPBE are single points on those structures. optB88-vdW is close kin to rev-vdW-DF2, so their agreement shows little, and RPBE has no dispersion, so it binds large fragments too weakly. A star marks what is adsorbed. Each fragment is alone in its cell on a clean face, where a film that grows is crowded and rough. Energies are electronic, with no zero-point energy unless they say so. The slab is Ti48N48, with its lowest 48 atoms held, in a cell of 1.07 nm² by 22.5 Å, with a dipole correction. Its k-mesh is 2×2 shifted for structures and 3×3 for energies, which are extrapolated from a Gaussian smearing of 0.2 eV. Each energy had a search for lower electronic states. rev-vdW-DF2's also tested for a magnet, and the other methods have spin only where it found one. Wavenumbers are with the slab held still, so by the reduced mass the stretch of a bond to one of its atoms is too low, by up to about half where that atom is much the lighter. Reactants and products are each at their lowest found, and apart, from runs that aren't among those timed here. Atoms count as bonded within 1.22 times the sum of their covalent radii plus 0.1 Å, and hollows of different stacking aren't told apart.", "search": "The learned potential PET-MAD began 18 scans and 40 guesses with the bonds half made, and refined the lowest, which it also tried at 24 other places. Another learned potential climbed from 32 copies of the lowest tops. DFT tried 1 of the lowest paths, and a lower one may exist. Moves between sites and conformers are taken to be faster than the step. One calculator jumped between all these structures, which is the likely cause of any warning on its trajectory's energy.", "known_errors": ["Against 15 barriers of small molecules on Ru, Rh, Ir and NiAl, derived from measurements (three are those of functionals that match molecular beams, one of them RPBE), the mean absolute error was 0.41 eV (46% of the mean size) in rev-vdW-DF2, 0.50 (55%) in r²SCAN+rVV10, 0.35 (39%) in optB88-vdW and 0.16 (18%) in RPBE. On average rev-vdW-DF2 put the 7 from the gas 0.56 eV (77%) too low, the 5 splittings on the surface 0.29 eV (31%) too low and the 3 recombinations 0.28 eV (22%) too high. In rev-vdW-DF2, 29 differences between them of over 0.2 eV (0.87 on average) were 58% off, and 86% had the right sign. So rev-vdW-DF2 missed our pass mark (0.2 eV and 25%, with differences under 50% off and 85% right in sign). RPBE met it. Trends between faces are barely tested. No measured case had a halogen, a precursor or a large ligand, or was on Mo or a silicide.", "In all 26 whole reactions that were checked against tabulated enthalpies (of metal halides, carbonyls and RuO₄), all four methods put the way from the gaseous precursor to the film too far uphill, by a mean 1.6 to 1.9 eV a molecule (47% to 57% of the mean size). Their spread doesn't show this error, and how it's shared among the steps is unknown.", "A random 162 steps were searched again on PET-MAD alone, about three times as hard and from another seed. In rev-vdW-DF2 its top was over 0.1 eV lower (about 14% of a typical barrier) in 24, and that much higher in 11. Only 10 of the lower ones were converged saddles that lead to the products, and those were at most 0.5 eV lower.", "As a test of the program alone, VASP made r²SCAN+rVV10 single points on the same structures for 1099 steps of smaller fragments without spin. Its barriers differed from our DFT code's by a mean 0.004 eV (0.6% of their mean size), and by at most 0.03."], "outcome": "The top is a saddle that was converged on DFT's forces, with a negative curvature along its mode. DFT relaxations from its two sides gave the structures before and after it. Those could stop at 0.05 eV/Å, so either may be a shelf and no true minimum.", "top_above_the_reactants_eV": {"rev-vdW-DF2": 2.61, "r²SCAN+rVV10": 2.56, "optB88-vdW": 2.56, "RPBE": 2.64, "range": "0.08 eV, 3% of their mean size (0.05 eV without RPBE)"}, "reaction_energy_eV": {"rev-vdW-DF2": 1.93, "r²SCAN+rVV10": 1.88, "optB88-vdW": 1.83, "RPBE": 1.76, "range": "0.17 eV, 9% of their mean size (0.10 eV without RPBE)", "signs": "agree"}, "rates": {"about": "By transition-state theory, at kT/h over the highest in free energy of the top and the two sides, with no tunnelling, diffusion or count of equivalent paths. Where two fragments meet, a constant is per site, and is to be multiplied by both coverages. The adsorbate's atoms vibrate harmonically on a rigid slab, with imaginary modes and those under 50 cm⁻¹ raised to that, which understates the entropy of what is loosely bound.", "°C": [200, 300, 400], "forward": {"rev-vdW-DF2_zero_point_change_to_the_top_eV": -0.01, "rev-vdW-DF2_prefactor_over_the_top_at_300_°C_per_s": "2.9e+12", "log10_rate_constant_per_s": {"rev-vdW-DF2": [-15.2, -10.4, -7.0], "r²SCAN+rVV10": [-14.7, -9.9, -6.6], "optB88-vdW": [-14.7, -9.9, -6.6], "RPBE": [-15.5, -10.6, -7.2], "range": [0.8, 0.7, 0.6], "range_without_RPBE": [0.5, 0.5, 0.4]}}, "backward": {"rev-vdW-DF2_zero_point_change_to_the_top_eV": -0.01, "rev-vdW-DF2_prefactor_over_the_top_at_300_°C_per_s": "1.7e+12", "log10_rate_constant_per_s": {"rev-vdW-DF2": [5.1, 6.4, 7.2], "r²SCAN+rVV10": [5.1, 6.3, 7.2], "optB88-vdW": [4.6, 5.9, 6.9], "RPBE": [2.9, 4.5, 5.7], "range": [2.2, 1.9, 1.5], "range_without_RPBE": [0.5, 0.5, 0.3]}}}, "in_rev-vdW-DF2": {"apart": {"Ti(NH)Cl2*": "Ti to 1 N and 4 Ti; Cl to 1 Ti (×2); N to 1 Ti", "TiCl2*": "Ti to 1 N and 4 Ti; Cl to 1 Ti (×2)", "NH*": "N to 1 Ti"}, "along_the_path": {"before": {"eV_against_the_top_on_the_structures_mesh": -2.66, "parting_Ti1–N4_Å": 1.8, "bonded": "Ti to 1 N and 4 Ti; Cl to 1 Ti (×2); N to 1 Ti"}, "top": {"eV_against_the_top_on_the_structures_mesh": 0.0, "parting_Ti1–N4_Å": 3.3, "bonded": "Ti to 1 N and 4 Ti; Cl to 1 Ti (×2); N to 2 Ti"}, "after": {"eV_against_the_top_on_the_structures_mesh": -0.02, "parting_Ti1–N4_Å": 3.56, "bonded": "Ti to 1 N and 4 Ti; Cl to 1 Ti (×2); N to 2 Ti"}}, "at_the_top": {"bonds_to_the_slab_Å": {"Ti1–N(s)": [1.91], "Ti1–Ti(s)": [2.86, 2.95, 3.01, 3.05], "Cl2–Ti(s)": [2.65], "Cl3–Ti(s)": [2.61], "N4–Ti(s)": [2.0, 2.11]}, "own_bonds_Å": {"Ti1–Cl2": 2.31, "Ti1–Cl3": 2.31, "N4–H5": 1.04}, "bader_charge_e": -0.93, "bader_charges_e": {"Ti1": 1.34, "Cl2": -0.69, "Cl3": -0.67, "N4": -1.2, "H5": 0.29}, "work_function_eV": {"clean": 3.17, "with_it": 3.96}, "d_band_centre_of_the_bonded_atoms_when_clean_eV": 0.79, "moment_of_the_cell_μB": 0.73, "largest_move_of_a_slab_atom_Å": 0.33, "wavenumbers_cm-1": "70i 77 84 94 141 150 163 244 293 345 404 486 641 722 3254", "structure_Å": "Ti1 0.00 0.00 1.95; Cl2 0.37 -2.18 2.60; Cl3 -0.62 2.15 2.54; N4 2.85 1.63 1.64; H5 3.57 1.15 2.21; Ti(s) -2.21 -0.51 -0.09; Ti(s) -0.53 2.09 -0.07; Ti(s) 2.12 0.42 0.08; Ti(s) 0.37 -2.22 -0.04; N(s) -0.04 -0.06 0.05; Ti(s) 3.59 2.75 0.16"}}, "run_times": ["a search for a fragment's poses with the learned potential PET-MAD (101 atoms): 287 s on 16 vCPUs (Intel Xeon).", "a search for a step's saddles with the learned potential PET-MAD (101 atoms): 790 s on 16 vCPUs (AMD EPYC).", "rev-vdW-DF2 search for a saddle and its ends in our DFT code, with the learned potential PET-MAD choosing the steps (101 atoms): 5,455 s on 16 vCPUs (Intel Xeon).", "rev-vdW-DF2 relaxation of a slab in our DFT code (96 atoms): 72 s on 16 vCPUs (Intel Xeon).", "rev-vdW-DF2 single point on a slab in our DFT code, with a search for lower electronic states, 2 runs (96 atoms): 50 to 317 s each on 16 vCPUs (AMD EPYC, Intel Xeon).", "r²SCAN+rVV10 single point on a slab in our DFT code, with a search for lower electronic states (96 atoms): 131 s on 16 vCPUs (AMD EPYC).", "optB88-vdW single point on a slab in our DFT code, with a search for lower electronic states (96 atoms): 105 s on 16 vCPUs (Intel Xeon).", "RPBE single point on a slab in our DFT code, with a search for lower electronic states (96 atoms): 47 s on 16 vCPUs (Intel Xeon).", "searches for saddles and their ends with a learned potential, and not DFT (101 atoms): 18 s on one shared H100.", "rev-vdW-DF2 single point on a slab in our DFT code, with a search for lower electronic states (101 atoms): 213 s on 32 vCPUs (Intel Xeon).", "r²SCAN+rVV10 single point on a slab in our DFT code, with a search for lower electronic states (101 atoms): 369 s on 32 vCPUs (Intel Xeon).", "optB88-vdW single point on a slab in our DFT code, with a search for lower electronic states (101 atoms): 537 s on 32 vCPUs (Intel Xeon).", "RPBE single point on a slab in our DFT code, with a search for lower electronic states (101 atoms): 162 s on 32 vCPUs (Intel Xeon).", "rev-vdW-DF2 force constants of an adsorbate by finite differences in our DFT code (101 atoms): 943 s on 16 vCPUs (Intel Xeon)."]}